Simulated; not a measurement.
{"what": "The passage of one Cl atom through monolayer 1H-WS₂ with no defect.", "series": ["Non-metal atoms through monolayer 1H-WS₂ with no defect (the atom changes)", "Cl atoms through openings in monolayer 1H-WS₂ (the opening changes)", "Cl atoms through sheets with no defect (the sheet changes)"], "method": "Plane-wave PAW DFT in VASP 6.6.1, with Gaussian smearing of 0.01 eV, and a correction of the energy for the cell's dipole. Structures, and every value that names no other method, are from r²SCAN+rVV10 on Γ alone, at its own lattice constant. Structures, paths and vibrations are on quicker settings (450 eV, coarser grids and softer datasets), and the values under energies are single points at 500 eV. At each minimum and top the next lower total moment was tried too. So was the next higher, if the free guest and the empty sheet have that much, if moments were opposed, or if the gap for turning a spin was under 1.2 eV. Where a low-lying state had two or more unpaired electrons on separate atoms, one start with those opposed was tried as well. The values of HSE06+D3(BJ), rev-vdW-DF2, RPBE+D3(0) are single points at those structures, from r²SCAN+rVV10's lowest spin state and any of another total within 0.4 eV, and not their own minima or saddles. D3 is added by the library dftd3, with no three-body term. Each value under energies includes the change that r²SCAN+rVV10 gave on a shifted 2×2 k-mesh. The periodic cell is neutral, with one guest, and the sheet free-standing, with no substrate or field. Spin is collinear, with no spin–orbit coupling. Energies are static, with no zero-point or thermal terms, except where they say so.", "search": "The learned potential PET-MAD-S 1.6 proposed the structures: it dropped the atom on up to ten spots of each face (or of one, where they're alike) and put it at 16 random places in the sheet, all within 2.4 Å of the cell's middle, and relaxed 9 ways through, of which 2 had their minima relaxed in DFT. The minima and tops given here were then relaxed in r²SCAN+rVV10, with every atom free and the cell fixed, by our own optimiser. A hop's images were roughly relaxed across it, each with a spring to its proposed place, and its saddle was then converged with no spring. A saddle's order was tested only in the guest's own vibrations. The atom was also dropped on any of the usual sites that those lacked in r²SCAN+rVV10 itself, and straight over the potential's best landing if that lay within the sheet and no other drop had reached it. The path is the lowest over all those hops, which may be joined through copies by symmetry. Hops that looked far lower than the highest weren't climbed. No path was tried on which the atom stays behind in place of one of the sheet's, or carries one away, so a lower route may exist.", "lab_check": "This kind missed its only measured barrier: r²SCAN+rVV10 gives 4.2 eV for H through flat graphene, four times the 1.0 eV that one lab infers for it (Sun et al., arXiv:1912.09220), perhaps of another process. H's binding to graphene is within 3% of a value inferred from its lifetime on graphite, and Si's bond in graphene's vacancy within 4% of its imaged length. Six of seven observed sites or moments are right. The exception is H on h-BN, which is seen on B in a thin film, and here rests unbonded. Nothing is checked for the chalcogenides, or for a barrier at a defect.", "known_errors": "The search can miss a lower path or minimum. Two random cases that were searched again, harder and from another seed, gave the same within 1 meV, which is too few to say how often. The cell's size is still untested for atoms. The other functionals are at the main one's lattice constant, so part of their spread is strain. In graphene and h-BN, RPBE gains about 0.8 eV for each Å by which the sheet's bonds lengthen in all, which can be most of a low barrier, and rev-vdW-DF2 a third of that. ", "definitions": "A minimum counts if the guest has pulled none of the sheet's atoms from its place, or else only where no other was found. A landing is the lowest such one that an atom dropped from that side relaxed into, which can lie within the sheet, or any lower one on the paths at over 2.1 Å from the middle on that side, if the way from there has the same top. A barrier is the path's top over that landing, so it leaves out the energy to get away again afterwards. The binding energy is the free atom's and the empty sheet's, less that of the deepest minimum that counts, which needn't lie on the path. A height is over the sheet's middle plane, as that lies about the atom.", "empty_sheet": {"cell": "W27S54", "lattice_constant_A": 3.175, "faces_are_alike": true, "widest_straight_channel_radius_to_the_nuclei_A": 1.83, "cell_moment_muB": 0, "gap_between_the_cells_levels_at_Γ_eV": {"r²SCAN+rVV10": 1.95, "HSE06+D3(BJ)": 2.32}}, "free_atom_moment_muB": {"r²SCAN+rVV10": 1.0, "HSE06+D3(BJ)": 1.0, "rev-vdW-DF2": 1.0, "RPBE+D3(0)": 1.0}, "outcome": "In r²SCAN+rVV10 the top lies 7.8 eV over the free atom, so a landed atom leaves the sheet more easily than it passes, unless leaving has as high a barrier, which wasn't calculated.", "energies": {"barrier_from_above_eV": {"r²SCAN+rVV10": 8.59, "HSE06+D3(BJ)": 8.38, "rev-vdW-DF2": 8.18, "RPBE+D3(0)": 8.82}, "binding_energy_eV": {"r²SCAN+rVV10": 0.8, "HSE06+D3(BJ)": 0.77, "rev-vdW-DF2": 0.96, "RPBE+D3(0)": 0.85}, "top_over_the_free_atom_eV": {"r²SCAN+rVV10": 7.8, "HSE06+D3(BJ)": 7.61, "rev-vdW-DF2": 7.22, "RPBE+D3(0)": 7.97}, "deepest_minimum_over_half_a_molecule_of_Cl₂_eV": {"r²SCAN+rVV10": 0.49, "HSE06+D3(BJ)": 0.55, "rev-vdW-DF2": 0.45, "RPBE+D3(0)": 0.45}, "top_over_half_a_molecule_of_Cl₂_eV": {"r²SCAN+rVV10": 9.08, "HSE06+D3(BJ)": 8.93, "rev-vdW-DF2": 8.63, "RPBE+D3(0)": 9.27}}, "agreement": {"barrier_from_above": "The 4 functionals span 0.64 eV (7% of r²SCAN+rVV10's value), and agree on the sign.", "binding_energy": "The 4 functionals span 0.19 eV (24% of r²SCAN+rVV10's value), and agree on the sign.", "top_over_the_free_atom": "The 4 functionals span 0.75 eV (10% of r²SCAN+rVV10's value), and agree on the sign."}, "the_guest's_vibrations_per_cm": {"about": "Harmonic, and negative where imaginary. The sheet is held still, so the top's lowest, which is taken as the one along the path, can be real. Those under about 100, or 200 for H, are within the noise.", "at_the_landing_from_above": [28, 36, 163], "at_the_top": [182, 571, 574]}, "what_zero_point_energy_would_add_to_the_barrier_eV": 0.05, "rates": {"about": "Passages a second of an atom at the upper landing, by harmonic transition-state theory with no tunnelling: the prefactor times exp(−barrier/kT). The prefactor has only the guest's own vibrations and zero-point energy, with the sheet held still and soft or imaginary modes taken as at least 50 cm⁻¹, so it's rough, by a factor of ten or more. It leaves out getting away on the far side, and the atom's leaving, pairing or etching the sheet by easier ways.", "at_25_C": {"log10_of_the_prefactor_per_s": 10.3, "log10_of_the_rate_per_s": {"r²SCAN+rVV10": -134.9, "HSE06+D3(BJ)": -131.3, "rev-vdW-DF2": -127.9, "RPBE+D3(0)": -138.8}, "spread_in_decades": 10.8}, "at_400_C": {"log10_of_the_prefactor_per_s": 10.5, "log10_of_the_rate_per_s": {"r²SCAN+rVV10": -53.8, "HSE06+D3(BJ)": -52.2, "rev-vdW-DF2": -50.7, "RPBE+D3(0)": -55.5}, "spread_in_decades": 4.8}}, "landing_from_above": {"height_A": 3.98, "nearest_neighbours_A": {"S": [2.47]}, "moment_in_the_guest's_paw_sphere_muB": 0.42, "guest_bader_charge_e": -0.33, "largest_move_of_a_sheet_atom_A": 0.05, "cell_moment_muB": {"r²SCAN+rVV10": 1.0, "HSE06+D3(BJ)": 1.0, "rev-vdW-DF2": 1.0, "RPBE+D3(0)": 1.0}, "gap_between_the_cells_levels_at_Γ_eV": {"r²SCAN+rVV10": 0.79, "HSE06+D3(BJ)": 1.32}}, "top_of_the_path": {"height_A": 0.0, "nearest_neighbours_A": {"W": [2.19, 2.19, 2.19]}, "moment_in_the_guest's_paw_sphere_muB": 0.02, "guest_bader_charge_e": -0.57, "largest_move_of_a_sheet_atom_A": 0.36, "cell_moment_muB": {"r²SCAN+rVV10": 1.0, "HSE06+D3(BJ)": 1.0, "rev-vdW-DF2": 1.0, "RPBE+D3(0)": 1.0}, "gap_between_the_cells_levels_at_Γ_eV": {"r²SCAN+rVV10": 0.27, "HSE06+D3(BJ)": 0.59}, "energy_of_deforming_the_sheet_alone_eV": 4.92}, "path": {"about": "From above to below, in r²SCAN+rVV10 on the quicker settings and the coarser mesh. Energies count from the landing from above, and the images' include the smearing's entropy. Images are only roughly relaxed, on springs, and can lie a few per cent over a saddle. Of two humps in a hop that mirror each other only one was climbed.", "steps": [{"minimum_eV": 0.0, "height_A": 3.98, "nearest_neighbours_A": {"S": [2.47]}}, {"hop": "climbed", "top_eV": 8.44, "images_height_A": [3.98, 3.92, 3.85, 3.46, 2.86, 2.27, 1.65, 1.05, 0.44, 0.0, -0.7, -1.18, -1.6, -2.07, -2.68, -3.15, -3.8, -3.98, -3.92, -3.99, -3.97, -3.91, -3.98], "images_eV": [0.0, 0.01, 0.13, 0.76, 2.89, 5.79, 7.77, 7.35, 8.12, 8.44, 7.48, 7.21, 6.17, 4.78, 3.39, 1.75, 0.08, 0.24, 0.05, 0.18, 0.14, 0.01, 0.0], "images_cell_moment_muB": [1.0, 1.0, 1.0, 1.0, 1.0, 1.0, 1.0, 1.0, 1.0, 1.0, 1.0, 1.0, 1.0, 1.0, 1.0, 1.0, 1.0, 1.0, 1.0, 1.0, 1.0, 1.0, 1.0], "its_dips_relaxed": [{"minimum_eV": 0.0, "height_A": 3.96, "nearest_neighbours_A": {"S": [2.47]}}, {"minimum_eV": 0.0, "height_A": -3.98, "nearest_neighbours_A": {"S": [2.48]}}]}, {"minimum_eV": 0.0, "height_A": -3.98, "nearest_neighbours_A": {"S": [2.47]}}], "higher_paths_tops_eV": [8.47]}, "structures": {"about": "Cartesian positions in Å, from r²SCAN+rVV10, of the guest and then of 24 of the sheet's atoms about its way.", "cell": [[14.286, 8.248, 0.0], [-14.286, 8.248, 0.0], [0.0, 0.0, 17.0]], "empty": ["W 3.17 1.83 0.00", "S 4.76 0.92 1.56", "S -3.17 3.67 1.56", "W 0.00 1.83 0.00", "S 1.59 0.92 1.56", "S 1.59 0.92 -1.56", "W -1.59 4.58 0.00", "S 0.00 3.67 1.56", "S 0.00 3.67 -1.56", "W 1.59 4.58 0.00", "S 3.17 3.67 1.56", "S 3.17 3.67 -1.56", "W 0.00 -3.67 0.00", "W -1.59 -0.92 0.00", "S 0.00 -1.83 1.56", "S 0.00 -1.83 -1.56", "W 1.59 -0.92 0.00", "S 3.17 -1.83 1.56", "S 3.17 -1.83 -1.56", "S -3.17 -1.83 1.56", "S -3.17 -1.83 -1.56", "W -3.17 1.83 0.00", "S -1.59 0.92 1.56", "S -1.59 0.92 -1.56"], "landing_from_above": ["Cl -1.54 0.94 3.97", "W 3.18 1.83 0.00", "S 4.76 0.92 1.56", "S -3.18 3.67 1.56", "W 0.01 1.84 0.00", "S 1.59 0.92 1.56", "S 1.59 0.92 -1.56", "W -1.59 4.58 0.00", "S 0.00 3.67 1.56", "S 0.00 3.67 -1.56", "W 1.59 4.58 0.00", "S 3.17 3.67 1.56", "S 3.17 3.67 -1.56", "W 0.00 -3.67 0.00", "W -1.59 -0.93 0.00", "S 0.00 -1.83 1.56", "S 0.00 -1.84 -1.56", "W 1.59 -0.92 0.00", "S 3.17 -1.83 1.56", "S 3.18 -1.83 -1.56", "S -3.18 -1.83 1.56", "S -3.18 -1.84 -1.56", "W -3.18 1.84 0.00", "S -1.59 0.92 1.51", "S -1.59 0.92 -1.57"], "top_of_the_path": ["Cl 0.00 0.00 0.00", "W 3.27 1.89 0.00", "S 4.82 0.90 1.56", "S -3.19 3.72 1.56", "W 0.00 2.19 0.00", "S 1.77 1.02 1.60", "S 1.77 1.02 -1.60", "W -1.58 4.66 0.00", "S 0.00 3.85 1.63", "S 0.00 3.85 -1.64", "W 1.58 4.66 0.00", "S 3.19 3.72 1.56", "S 3.19 3.72 -1.56", "W 0.00 -3.78 0.00", "W -1.90 -1.10 0.00", "S 0.00 -2.05 1.60", "S 0.00 -2.05 -1.60", "W 1.90 -1.10 0.00", "S 3.33 -1.92 1.63", "S 3.33 -1.92 -1.64", "S -3.33 -1.92 1.64", "S -3.33 -1.92 -1.64", "W -3.27 1.89 0.00", "S -1.77 1.02 1.60", "S -1.77 1.02 -1.60"]}, "run_times": ["r²SCAN+rVV10 relaxations of the perfect sheet's unit in VASP, at eight lattice constants (3 atoms): 508 s on 32 vCPUs (AMD EPYC).", "r²SCAN+rVV10 relaxation in VASP, with any trials of other spin states, 11 runs (81 to 82 atoms): 286 to 7,314 s each on 32 vCPUs (AMD EPYC, Intel Xeon).", "a search for resting places and paths, by the learned potential PET-MAD-S 1.6 (82 atoms): 1,297 s on 8 vCPUs (AMD EPYC).", "r²SCAN+rVV10 relaxation of one image across its path, in VASP, 64 runs (82 atoms): 684 to 9,551 s each on 16 vCPUs (AMD EPYC, Intel Xeon).", "r²SCAN+rVV10 search for a saddle in VASP, with the guest's vibrations and any trials of other spin states there, 4 runs (82 atoms): 2,735 to 6,897 s each on 32 vCPUs (AMD EPYC, Intel Xeon).", "r²SCAN+rVV10 search for a saddle in VASP, which didn't settle (82 atoms): 3,728 s on 32 vCPUs (AMD EPYC).", "single points in VASP, with any trials of other spin states, by r²SCAN+rVV10, rev-vdW-DF2, RPBE+D3(0), 3 runs (81 to 82 atoms): 3,449 to 10,186 s each on 16 vCPUs (AMD EPYC, Intel Xeon).", "single points in VASP, with any trials of other spin states, by r²SCAN+rVV10, HSE06+D3(BJ), 3 runs (81 to 82 atoms): 1,791 to 4,896 s each on 32 vCPUs (Intel Xeon).", "single points in VASP, with any trials of other spin states, by r²SCAN+rVV10 (81 atoms): 9,256 s on 16 vCPUs (Intel Xeon).", "the guest's vibrations by finite differences, in r²SCAN+rVV10, in VASP (82 atoms): 3,156 s on 16 vCPUs (AMD EPYC).", "single points in VASP, with any trials of other spin states, by r²SCAN+rVV10, rev-vdW-DF2, RPBE+D3(0), 2 runs (1 to 2 atoms): 304 to 920 s each on 8 vCPUs (AMD EPYC).", "single points in VASP, with any trials of other spin states, by r²SCAN+rVV10, HSE06+D3(BJ), 2 runs (1 to 2 atoms): 322 to 551 s each on 8 vCPUs (AMD EPYC, Intel Xeon).", "single points in VASP, with any trials of other spin states, by r²SCAN+rVV10 (1 atoms): 139 s on 8 vCPUs (AMD EPYC).", "r²SCAN+rVV10 relaxation in VASP, with any trials of other spin states (2 atoms): 203 s on 8 vCPUs (Intel Xeon)."]}